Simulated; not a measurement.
{"formula": "Tl3AtF2", "space_group": "P2_1/m", "property": "refractive index and optical absorption", "method": {"name": "r²SCAN with spin–orbit coupling, by independent particles, with the shift that would give HSE06's gap without the coupling, and without excitons, local fields or phonons", "program": "dft", "known_error": "In our tests it missed 15 measured gaps of compounds of Tl, Pb or Bi by 0.4 eV on average, mostly too low, and eight refractive indices were 4% too high."}, "notes": ["Each transition is smeared by 0.1 eV, which limits how well an onset is placed.", "In our tests on five halides of Tl or Pb, HSE06's gap with the coupling was 0.4 to 1.0 eV narrower than the measured one.", "The remaining notes are on the crystal's structure and ground state.", "Nearly all the compounds of At from which the hull is built are copies of like elements' compounds, so a missing competing phase is likelier than usual.", "Spin–orbit coupling, left out unless a result names it, is strong in At. In our r²SCAN tests it raised four astatides' formation energies by 0.2 eV per At atom, lowered KAtF₄'s by as much, and narrowed the astatides' gaps by up to 0.9 eV.", "Without spin–orbit coupling, the gap in r²SCAN+rVV10 of a halide of Tl or Pb is typically about 10% too narrow.", "With spin–orbit coupling a gap in r²SCAN+rVV10 is usually too narrow, so it needn't be nearer the real one than the gap without."], "structure": {"cell": {"a": 7.253, "b": 6.287, "c": 7.385, "beta": 98.66}, "sites": [["Tl", "2e", 0.123, 0.25, 0.4499], ["Tl", "2e", 0.17, 0.25, 0.9354], ["Tl", "2e", 0.6273, 0.25, 0.7978], ["At", "2e", 0.625, 0.25, 0.3219], ["F", "4f", 0.0978, 0.5028, 0.1944]], "relaxed_in": "r²SCAN+rVV10", "starting_structure": "a guess, made by putting other elements into another crystal's structure, with its cell estimated from like compounds, by learned potentials and a fit to DFT's volumes"}, "values": {"refractive_index_at_long_wavelengths": 2.5, "electronic_permittivity": 6.27, "refractive_index_at_589_nm": 2.9, "refractive_index_at_589_nm_by_polarisation": {"at 3° from a": 2.81, "along b": 2.86, "nearly perpendicular to the ab plane": 3.04}, "birefringence_at_long_wavelengths": 0.106, "birefringence_at_589_nm": 0.228, "abbe_number": null, "onset_of_direct_absorption_at_1_per_μm_eV": 2.34, "onset_above_band_gap_eV": 0.29, "onset_of_direct_absorption_at_10_per_μm_eV": 2.56, "direct_absorption_at_589_nm_per_μm": 0, "efficiency_of_an_ideal_solar_cell_0.5_μm_thick_by_direct_absorption_percent": 14.0}, "ground_state": {"method": "r²SCAN+rVV10", "program": "dft", "energy_above_hull_meV_per_atom": 3, "magnetic_order": "none"}, "notes_on_the_results": {"notes": ["Every transition is moved up by 0.31 eV, which without the coupling would make the least direct gap 2.97 eV, as in HSE06. The coupling narrows r²SCAN's least direct gap by 0.84 eV, to 1.82 eV, which the shift makes 2.13 eV. It narrows r²SCAN's band gap by 0.71 eV, and the same change turns the 2.76 eV in HSE06 into 2.05 eV.", "The polarisations' onsets lie close together: their spread, from where one reaches 1 per μm to where all do, is 0.07 eV.", "Up to 9 eV, the mean ε₂, smoothed by 0.1 eV, has a peak of 7.8 at 3.6 eV.", "The mean index rises by 0.5583 from 656 to 486 nm, for an Abbe number of 3.4, which doesn't count, since the crystal absorbs at or near those wavelengths.", "Sunlight (AM1.5G) offers 13.6 mA/cm² above the band gap of 2.05 eV, of which a film 500 nm thick on a mirror, with no reflection at its front, absorbs 8.8 by direct transitions. With only the radiative loss of a perfect absorber with that gap, a film's efficiency would be 14.0%.", "Without the coupling, by the same functional and shift, absorption would reach 1 per μm at 3.03 eV, which is 0.27 eV above its band gap of 2.76 eV; the spread between polarisations would be 0.12 eV; the index at 589 nm would be 2.57; the Abbe number would be 8.2; a film's efficiency would be 4.0%."]}, "run_times": {"this_property": ["r²SCAN single point, 2 runs (12 atoms): 18 s (36 k-points) and 38 s (120 k-points) on 4 vCPUs (Intel Xeon).", "r²SCAN single point with band energies, 2 runs (12 atoms, 36 k-points): 6 s (bands at 92 k-points) and 12 s (bands at 58 k-points) on 16 vCPUs.", "r²SCAN single point with band energies (12 atoms, 36 k-points, bands at 38 k-points): 30 s on 4 vCPUs (Intel Xeon).", "HSE06 single point with band energies (12 atoms, 36 k-points, bands at 10 k-points): 19 s on 16 vCPUs (AMD EPYC).", "r²SCAN+SOC single point with band energies (12 atoms, 36 k-points, with a search for the band edges over many further k-points): 11 min on 16 vCPUs (Intel Xeon).", "r²SCAN+SOC single point with independent-particle optics (12 atoms, 90 k-points, 720-point k-mesh for the optics, 120 empty bands): 72 min on 16 vCPUs (Intel Xeon).", "r²SCAN single point with independent-particle optics (12 atoms, 90 k-points, 720-point k-mesh for the optics, 60 empty bands): 2.8 min on 16 vCPUs (Intel Xeon).", "r²SCAN single point with independent-particle optics (12 atoms, 54 k-points, 60 empty bands, k·p interpolation between the k-points): 20 min on 4 vCPUs (Intel Xeon).", "Together these used 24 vCPU-hours."]}}